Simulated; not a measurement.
{"step": "Zr(CH3O)(MeCp)* → Zr(CH3O)* + (MeCp)*", "abbreviations": {"MeCp": "methylcyclopentadienyl, C6H7"}, "face": "D0₂₃-ZrAl₃(110)", "about": "Part of a network of reactions for the thermal atomic layer deposition of ZrAl3 on itself. The slab was cut from the crystal at rev-vdW-DF2's lattice (a = 4.007, c = 17.296 Å), and is 8.6 Å thick, with its lowest 57% of atoms held and Al outermost. In rev-vdW-DF2 it had the lowest surface energy of 26 endings of 5 low-index faces that aren't polar, each in its smallest cell, at chemical potentials midway between those of the film's equilibria with its two neighbouring solids. In rev-vdW-DF2's tests of this slab with Cl, CO and an adatom, a finer k-mesh than the energies' moved an energy of adsorption by up to 0.03 eV (1.9%), a wider cell (where the site was the same) by 0.01 eV (0.7%), and more held layers by 0.05 eV (3.6%), where the percentages are of those energies' mean size. The film is taken to be this form of the crystal, though it may grow in another, or be amorphous.", "method": "Plane-wave PAW DFT in our DFT code. rev-vdW-DF2 made the structures and vibrations, from starts that learned potentials proposed, and r²SCAN+rVV10, optB88-vdW and RPBE are single points on those structures. optB88-vdW is close kin to rev-vdW-DF2, so their agreement shows little, and RPBE has no dispersion, so it binds large fragments too weakly. A star marks what is adsorbed. Each fragment is alone in its cell on a clean face, where a film that grows is crowded and rough. Energies are electronic, with no zero-point energy unless they say so. The slab is Al66Zr18, with its lowest 48 atoms held, in a cell of 1.47 nm² by 27.5 Å, with a dipole correction. Its k-mesh is 2×2 shifted for structures and 3×3 shifted for energies, which are extrapolated from a Gaussian smearing of 0.2 eV. Each energy had a search for lower electronic states. rev-vdW-DF2's also tested for a magnet, and the other methods have spin only where it found one. Wavenumbers are with the slab held still, so by the reduced mass the stretch of a bond to one of its atoms is too low, by up to about half where that atom is much the lighter. Reactants and products are each at their lowest found, and apart, from runs that aren't among those timed here. Atoms count as bonded within 1.22 times the sum of their covalent radii plus 0.1 Å, and hollows of different stacking aren't told apart.", "search": "The learned potential PET-MAD began 64 scans, and refined the lowest, which it also tried at 24 other places. Another learned potential climbed from 32 copies of the lowest tops. DFT tried 4 of the lowest paths, and a lower one may exist. Moves between sites and conformers are taken to be faster than the step. One calculator jumped between all these structures, which is the likely cause of any warning on its trajectory's energy.", "known_errors": ["Against 15 barriers of small molecules on Ru, Rh, Ir and NiAl, derived from measurements (three are those of functionals that match molecular beams, one of them RPBE), the mean absolute error was 0.41 eV (46% of the mean size) in rev-vdW-DF2, 0.50 (55%) in r²SCAN+rVV10, 0.35 (39%) in optB88-vdW and 0.16 (18%) in RPBE. On average rev-vdW-DF2 put the 7 from the gas 0.56 eV (77%) too low, the 5 splittings on the surface 0.29 eV (31%) too low and the 3 recombinations 0.28 eV (22%) too high. In rev-vdW-DF2, 29 differences between them of over 0.2 eV (0.87 on average) were 58% off, and 86% had the right sign. So rev-vdW-DF2 missed our pass mark (0.2 eV and 25%, with differences under 50% off and 85% right in sign). RPBE met it. Trends between faces are barely tested. No measured case had a halogen, a precursor or a large ligand, or was on Mo or a silicide.", "In all 26 whole reactions that were checked against tabulated enthalpies (of metal halides, carbonyls and RuO₄), all four methods put the way from the gaseous precursor to the film too far uphill, by a mean 1.6 to 1.9 eV a molecule (47% to 57% of the mean size). Their spread doesn't show this error, and how it's shared among the steps is unknown.", "A random 162 steps were searched again on PET-MAD alone, about three times as hard and from another seed. In rev-vdW-DF2 its top was over 0.1 eV lower (about 14% of a typical barrier) in 24, and that much higher in 11. Only 10 of the lower ones were converged saddles that lead to the products, and those were at most 0.5 eV lower.", "As a test of the program alone, VASP made r²SCAN+rVV10 single points on the same structures for 1099 steps of smaller fragments without spin. Its barriers differed from our DFT code's by a mean 0.004 eV (0.6% of their mean size), and by at most 0.03."], "outcome": "The top is a saddle that was converged on DFT's forces, with a negative curvature along its mode. DFT relaxations from its two sides gave the structures before and after it. Those could stop at 0.05 eV/Å, so either may be a shelf and no true minimum. It's the highest point of a path of several stages, not all of which DFT followed. The saddle's mode hardly changes the reacting Zr–C distance, so it's mainly another motion, such as a turn, a slide or an approach to the slab.", "top_above_the_reactants_eV": {"rev-vdW-DF2": 1.91, "r²SCAN+rVV10": 2.12, "optB88-vdW": 1.88, "RPBE": 1.65, "range": "0.47 eV, 25% of their mean size (0.24 eV without RPBE)"}, "reaction_energy_eV": {"rev-vdW-DF2": 1.4, "r²SCAN+rVV10": 1.55, "optB88-vdW": 1.4, "RPBE": 1.01, "range": "0.54 eV, 40% of their mean size (0.15 eV without RPBE)", "signs": "agree"}, "rates": {"about": "By transition-state theory, at kT/h over the highest in free energy of the top and the two sides, with no tunnelling, diffusion or count of equivalent paths. Where two fragments meet, a constant is per site, and is to be multiplied by both coverages. The adsorbate's atoms vibrate harmonically on a rigid slab, with imaginary modes and those under 50 cm⁻¹ raised to that, which understates the entropy of what is loosely bound.", "°C": [200, 300, 400], "forward": {"rev-vdW-DF2_zero_point_change_to_the_top_eV": -0.07, "rev-vdW-DF2_prefactor_over_the_top_at_300_°C_per_s": "1.6e+14", "log10_rate_constant_per_s": {"rev-vdW-DF2": [-5.5, -2.0, 0.5], "r²SCAN+rVV10": [-7.7, -3.8, -1.1], "optB88-vdW": [-5.2, -1.7, 0.7], "RPBE": [-2.7, 0.3, 2.5], "range": [5.0, 4.1, 3.6], "range_without_RPBE": [2.5, 2.1, 1.8]}}, "backward": {"rev-vdW-DF2_zero_point_change_to_the_top_eV": -0.01, "rev-vdW-DF2_prefactor_over_the_top_at_300_°C_per_s": "2.3e+12", "log10_rate_constant_per_s": {"rev-vdW-DF2": [7.0, 7.9, 8.6], "r²SCAN+rVV10": [6.4, 7.4, 8.2], "optB88-vdW": [7.3, 8.2, 8.8], "RPBE": [5.7, 6.8, 7.7], "range": [1.6, 1.4, 1.1], "range_without_RPBE": [0.9, 0.8, 0.6]}}}, "in_rev-vdW-DF2": {"apart": {"Zr(CH3O)(MeCp)*": "Zr to 5 Al; O to 1 Al", "Zr(CH3O)*": "Zr to 5 Al", "(MeCp)*": "C to 1 Al (×2)"}, "along_the_path": {"before": {"eV_against_the_top_on_the_structures_mesh": -0.36, "parting_Zr1–C7_Å": 2.52, "bonded": "Zr to 5 Al and 1 Zr; C to 1 Al"}, "top": {"eV_against_the_top_on_the_structures_mesh": 0.0, "parting_Zr1–C7_Å": 3.66, "bonded": "Zr to 5 Al and 1 Zr; C to 1 Al (×2)"}, "after": {"eV_against_the_top_on_the_structures_mesh": -0.03, "parting_Zr1–C7_Å": 3.83, "bonded": "Zr to 5 Al; C to 1 Al"}}, "at_the_top": {"bonds_to_the_slab_Å": {"Zr1–Al(s)": [2.8, 2.85, 2.88, 2.92, 2.93], "Zr1–Zr(s)": [3.85], "C9–Al(s)": [2.24], "C11–Al(s)": [2.42]}, "own_bonds_Å": {"C2–C6": 1.5, "C6–C7": 1.41, "C7–C9": 1.43, "C9–C11": 1.44, "C6–C13": 1.42, "C11–C13": 1.41, "Zr1–O19": 1.93, "C15–O19": 1.41}, "bader_charge_e": 0.02, "bader_charges_e": {"Zr1": 1.31, "C2": 0.02, "C6": -0.09, "C7": -0.12, "C9": -0.37, "C11": -0.2, "C13": -0.07, "C15": 0.54, "O19": -1.18}, "work_function_eV": {"clean": 4.21, "with_it": 3.93}, "d_band_centre_of_the_bonded_atoms_when_clean_eV": 1.24, "largest_move_of_a_slab_atom_Å": 0.41, "wavenumbers_cm-1": "39i 13 38 48 56 63 80 102 122 132 136 148 162 194 201 299 324 477 560 586 619 703 741 790 818 831 914 959 1004 1009 1019 1047 1124 1134 1136 1210 1222 1325 1331 1360 1384 1422 1427 1439 1440 1443 1477 2905 2919 2964 2966 2975 3018 3087 3099 3106 3121", "structure_Å": "Zr1 0.00 0.00 1.27; C2 1.93 -2.99 3.24; H3 2.77 -3.11 2.54; H4 1.72 -1.91 3.33; H5 2.26 -3.35 4.22; C6 0.72 -3.75 2.79; C7 -0.62 -3.29 2.73; H8 -0.97 -2.30 3.00; C9 -1.48 -4.40 2.40; H10 -2.55 -4.42 2.57; C11 -0.62 -5.55 2.29; H12 -0.96 -6.58 2.17; C13 0.70 -5.14 2.48; H14 1.58 -5.78 2.44; C15 0.02 0.33 4.59; H16 -0.48 1.27 4.88; H17 -0.50 -0.51 5.08; H18 1.06 0.35 4.96; O19 0.00 0.17 3.20; Zr(s) 2.02 1.80 -1.46; Al(s) -0.02 -0.14 -1.53; Al(s) 0.56 -2.63 0.13; Al(s) 2.53 -0.62 0.11; Al(s) -0.57 2.41 -0.21; Al(s) -2.53 0.34 -0.18; Al(s) -1.47 -4.72 0.18"}}, "run_times": ["a search for a fragment's poses with the learned potential PET-MAD (103 atoms): 1,153 s on 16 vCPUs (Intel Xeon).", "a search for a step's saddles with the learned potential PET-MAD (103 atoms): 4,723 s on 16 vCPUs (AMD EPYC).", "rev-vdW-DF2 search for a saddle and its ends in our DFT code, with the learned potential PET-MAD choosing the steps, 2 runs (103 atoms): 573 to 4,189 s each on 16 vCPUs (AMD EPYC, Intel Xeon).", "rev-vdW-DF2 relaxation of a slab in our DFT code (84 atoms): 34 s on 16 vCPUs (Intel Xeon).", "rev-vdW-DF2 single point on a slab in our DFT code, with a search for lower electronic states, 3 runs (84 to 103 atoms): 20 to 352 s each on 16 vCPUs (AMD EPYC).", "r²SCAN+rVV10 single point on a slab in our DFT code, with a search for lower electronic states, 2 runs (84 to 103 atoms): 112 to 137 s each on 16 vCPUs (AMD EPYC).", "optB88-vdW single point on a slab in our DFT code, with a search for lower electronic states, 2 runs (84 to 103 atoms): 71 to 139 s each on 16 vCPUs (AMD EPYC, Intel Xeon).", "RPBE single point on a slab in our DFT code, with a search for lower electronic states, 2 runs (84 to 103 atoms): 30 to 58 s each on 16 vCPUs (AMD EPYC, Intel Xeon).", "searches for saddles and their ends with a learned potential, and not DFT (103 atoms): 12 s on one shared H100.", "rev-vdW-DF2 force constants of an adsorbate by finite differences in our DFT code, 4 runs (103 atoms): 603 to 1,305 s each on 16 vCPUs (AMD EPYC, Intel Xeon)."]}